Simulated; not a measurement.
{"formula": "ScCu2", "space_group": "I4/mmm", "property": "relaxed structure and ground state", "method": {"name": "SCAN", "program": "VASP 6.6.1", "in_general": "The crystal is relaxed with density functional theory in VASP, a plane-wave PAW code, using SCAN, a meta-GGA functional, with spin. DFT starts from a learned potential's guess (PET-MAD or PET-OMat) where that lies near the starting structure, and from the starting structure too where the guess goes far. A few collinear magnetic orders are tried wherever a moment survives, and the relaxation keeps the starting symmetry unless such an order lowers it. All this is at 0 K, for perfectly ordered crystals, without zero-point energy, spin–orbit coupling, a Hubbard U or long-range dispersion forces. VASP gives the energies, forces and stresses, and our own optimiser moves the atoms and the cell, with the stress corrected for the finite cutoff."}, "structure": {"cell": {"a": 3.262, "c": 8.271}, "sites": [["Sc", "2a", 0, 0, 0], ["Cu", "4e", 0, 0, 0.326]], "relaxed_in": "SCAN", "starting_structure": "a calculated one from the Materials Project", "before_relaxation": {"space_group": "I4/mmm", "cell": {"a": 3.276, "c": 8.326}, "sites": [["Sc", "2a", 0, 0, 0], ["Cu", "4e", 0, 0, 0.3262]]}}, "values": {"volume_Å3_per_atom": 14.67, "density_g_per_cm3": 6.49, "formation_energy_eV_per_atom": -0.293, "band_gap_eV": 0.0, "magnetic_order": "none"}, "notes_on_the_results": {"notes": ["Relaxed ScCu₂: space group I4/mmm, 3 atoms in the primitive cell, 14.67 Å³ per atom, 6.49 g/cm³", "Neighbours: Sc has 10 Cu (2 at 2.70 and 8 at 2.72 Å) and 4 Sc at 3.26 Å. Cu has 5 Cu (4 at 2.63 and 1 at 2.88 Å) and 5 Sc (1 at 2.70 and 4 at 2.72 Å).", "Formation energy: −0.293 eV per atom, from hcp Sc (space group P6_3/mmc, ferromagnetic in SCAN, unlike the real metal) and fcc Cu (space group Fm-3m).", "Magnetism: no moments. No lower state came from starting with parallel spins.", "Band gap (SCAN): none, so it is a metal. The density of states at the Fermi level, averaged over about 0.1 eV, is 0.34 per eV per atom."]}, "run_times": {"this_calculation": ["VASP, SCAN single point, 3 runs (3 atoms, light settings): from 72 s (512 k-points) to 1.9 min (512 k-points, spin-polarised) on 4 vCPUs (Intel Xeon), summing to 4.6 min.", "The learned potential PET-OMat, finite-difference Hessian to precondition DFT's relaxation, 2 runs (3 atoms): 8 to 13 s each on 4 vCPUs.", "VASP, SCAN relaxation (3 atoms, 512 k-points, 3 steps): 3.9 min on 4 vCPUs (Intel Xeon).", "VASP, SCAN relaxation (3 atoms, 3,087 k-points, 4 steps): 4.5 min on 16 vCPUs (Intel Xeon).", "VASP, SCAN single point with band energies (3 atoms, 972 k-points, bands at 210 k-points): 5.2 min on 4 vCPUs (Intel Xeon).", "Together these used 2.1 vCPU-hours."]}}